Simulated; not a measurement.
{"formula": "Hf2Ni2Si3", "space_group": "Cmcm", "property": "band gap", "method": {"name": "HSE06, without phonons or spin–orbit coupling", "program": "dft", "known_error": "In our tests HSE06 closed several narrow gaps, of up to 0.3 eV, and an optical one of 0.75 eV. A zero can also be false where the real crystal has a lower symmetry."}, "values": {"band_gap_eV": 0.0}, "structure": {"cell": {"a": 3.826, "b": 16.439, "c": 6.373}, "sites": [["Hf", "4c", 0, 0.0513, 0.25], ["Hf", "4c", 0, 0.8447, 0.25], ["Ni", "8f", 0, 0.3065, 0.5531], ["Si", "4c", 0, 0.2217, 0.25], ["Si", "8f", 0, 0.4346, 0.0623]], "relaxed_in": "r²SCAN", "starting_structure": "a calculated one from the Alexandria database"}, "ground_state": {"method": "r²SCAN", "program": "dft", "energy_above_hull_meV_per_atom": 52, "band_gap_eV": 0.0, "band_gap_with_spin_orbit_eV": 0.0, "magnetic_order": "none"}, "run_times": {"this_property": ["HSE06 single point with band energies (14 atoms, 135 k-points, bands at 13 k-points): 12 min on 16 vCPUs (Intel Xeon)."]}}